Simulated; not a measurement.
{"formula": "BaAl4Se7", "space_group": "Pc", "property": "Raman spectrum", "method": {"name": "harmonic modes at Γ, from force constants by displacements in r²SCAN+rVV10, and Born charges and Raman tensors by perturbation theory in r²SCAN, with Placzek's formula for a powder's areas at 532 nm and 300 K, off resonance", "program": "The DFT code, with our own scripts for the modes, their symmetries and their areas", "known_error": "In our tests on 40 insulators, half of 110 measured Raman lines were met within 1.4%, and nine in ten within 7%; the line of largest area was the one that is measured strongest in 8 of 10 crystals (whose spectra we took from memory), and no efficiency was set against a measured one."}, "notes": ["Strongest means of largest area. Widths aren't calculated, and a narrow line may stand taller.", "Only a few kinds of bond are examined in naming a mode's motion, so it may also stretch others.", "Polar modes are given at their transverse frequencies, with only the Raman area that is scattered within about 15 cm⁻¹ of those. Their longitudinal and oblique waves scatter at other frequencies, and are left out of the lines, the total and the shares.", "Stability away from Γ wasn't calculated.", "The remaining notes are on the crystal's structure and ground state.", "The gap in r²SCAN+rVV10 is typically 20 to 30% too narrow, by our tests."], "caution": "Some of these results are doubtful; see the notes after them.", "structure": {"cell": {"a": 7.652, "b": 6.523, "c": 14.704, "beta": 121.17}, "sites": [["Ba", "2a", 0, 0.1444, 0], ["Al", "2a", 0.0739, 0.3452, 0.3184], ["Al", "2a", 0.3296, 0.1345, 0.8209], ["Al", "2a", 0.559, 0.338, 0.3051], ["Al", "2a", 0.5652, 0.4882, 0.0445], ["Se", "2a", 0.0025, -0.0003, 0.2673], ["Se", "2a", 0.2393, 0.394, 0.5025], ["Se", "2a", 0.2402, 0.4791, 0.739], ["Se", "2a", 0.4703, 0.0125, 0.2253], ["Se", "2a", 0.5596, 0.1358, 0.0061], ["Se", "2a", 0.7481, 0.4745, 0.7401], ["Se", "2a", 0.7788, 0.3522, 0.4913]], "relaxed_in": "r²SCAN+rVV10", "starting_structure": "a measured one from the Crystallography Open Database"}, "values": {"lines_allowed_by_symmetry": 69, "strongest_line_cm-1": 191, "strongest_line_percent_of_area": 49, "strongest_line_efficiency_1e-9_per_cm_per_sr": 1100, "total_efficiency_1e-9_per_cm_per_sr": 2300, "lines": [{"frequency_cm-1": 17, "symmetry": "A″", "area_percent_of_strongest": null, "kinetic_energy_and_motion": "Se 60%, Ba 35%"}, {"frequency_cm-1": 25, "symmetry": "A′", "area_percent_of_strongest": null, "kinetic_energy_and_motion": "Se 54%, Ba 37%"}, {"frequency_cm-1": 39, "symmetry": "A′", "area_percent_of_strongest": null, "kinetic_energy_and_motion": "Se 64%, Ba 32%"}, {"frequency_cm-1": 42, "symmetry": "A″", "area_percent_of_strongest": null, "kinetic_energy_and_motion": "Ba 65%, Se 31%"}, {"frequency_cm-1": 46, "symmetry": "A′", "area_percent_of_strongest": null, "kinetic_energy_and_motion": "Ba 61%, Se 35%"}, {"frequency_cm-1": 47, "symmetry": "A″", "area_percent_of_strongest": null, "kinetic_energy_and_motion": "Ba 76%, Se 20%"}, {"frequency_cm-1": 49, "symmetry": "A′", "area_percent_of_strongest": null, "kinetic_energy_and_motion": "Ba 55%, Se 39%"}, {"frequency_cm-1": 57, "symmetry": "A′", "area_percent_of_strongest": 2, "kinetic_energy_and_motion": "Ba 47%, Se 46%"}, {"frequency_cm-1": 59, "symmetry": "A″", "area_percent_of_strongest": "<1", "kinetic_energy_and_motion": "Ba 46%, Se 45%"}, {"frequency_cm-1": 61, "symmetry": "A′", "area_percent_of_strongest": 1, "kinetic_energy_and_motion": "Se 83%"}, {"frequency_cm-1": 65, "symmetry": "A″", "area_percent_of_strongest": "<1", "kinetic_energy_and_motion": "Se 79%, Ba 16%"}, {"frequency_cm-1": 69, "symmetry": "A″", "area_percent_of_strongest": 1, "kinetic_energy_and_motion": "Se 92%"}, {"frequency_cm-1": 70, "symmetry": "A′", "area_percent_of_strongest": 1, "kinetic_energy_and_motion": "Se 75%, Ba 17%"}, {"frequency_cm-1": 79, "symmetry": "A″", "area_percent_of_strongest": 3, "kinetic_energy_and_motion": "Se 81%"}, {"frequency_cm-1": 80, "symmetry": "A″", "area_percent_of_strongest": "<1", "kinetic_energy_and_motion": "Se 70%, Ba 21%"}, {"frequency_cm-1": 83, "symmetry": "A′", "area_percent_of_strongest": 4, "kinetic_energy_and_motion": "Se 83%, Al 16%"}, {"frequency_cm-1": 90, "symmetry": "A′", "area_percent_of_strongest": 2, "kinetic_energy_and_motion": "Se 85%"}, {"frequency_cm-1": 94, "symmetry": "A″", "area_percent_of_strongest": 3, "kinetic_energy_and_motion": "Se 80%"}, {"frequency_cm-1": 97, "symmetry": "A′", "area_percent_of_strongest": 6, "kinetic_energy_and_motion": "Se 86%"}, {"frequency_cm-1": 98, "symmetry": "A″", "area_percent_of_strongest": 1, "kinetic_energy_and_motion": "Se 86%"}, {"frequency_cm-1": 101, "symmetry": "A″", "area_percent_of_strongest": "<1", "kinetic_energy_and_motion": "Se 86%"}, {"frequency_cm-1": 102, "symmetry": "A′", "area_percent_of_strongest": 3, "kinetic_energy_and_motion": "Se 86%"}, {"frequency_cm-1": 104, "symmetry": "A′", "area_percent_of_strongest": 4, "kinetic_energy_and_motion": "Se 87%"}, {"frequency_cm-1": 104, "symmetry": "A″", "area_percent_of_strongest": 2, "kinetic_energy_and_motion": "Se 88%"}, {"frequency_cm-1": 108, "symmetry": "A′", "area_percent_of_strongest": 11, "kinetic_energy_and_motion": "Se 89%"}, {"frequency_cm-1": 110, "symmetry": "A″", "area_percent_of_strongest": 4, "kinetic_energy_and_motion": "Se 88%"}, {"frequency_cm-1": 118, "symmetry": "A′", "area_percent_of_strongest": 4, "kinetic_energy_and_motion": "Se 90%"}, {"frequency_cm-1": 119, "symmetry": "A″", "area_percent_of_strongest": 2, "kinetic_energy_and_motion": "Se 91%"}, {"frequency_cm-1": 123, "symmetry": "A′", "area_percent_of_strongest": 2, "kinetic_energy_and_motion": "Se 85%"}, {"frequency_cm-1": 126, "symmetry": "A″", "area_percent_of_strongest": "<1", "kinetic_energy_and_motion": "Se 86%"}, {"frequency_cm-1": 129, "symmetry": "A″", "area_percent_of_strongest": "<1", "kinetic_energy_and_motion": "Se 87%"}, {"frequency_cm-1": 132, "symmetry": "A′", "area_percent_of_strongest": 2, "kinetic_energy_and_motion": "Se 86%"}, {"frequency_cm-1": 134, "symmetry": "A′", "area_percent_of_strongest": 18, "kinetic_energy_and_motion": "Se 91%"}, {"frequency_cm-1": 134, "symmetry": "A″", "area_percent_of_strongest": 2, "kinetic_energy_and_motion": "Se 78%, Al 22%"}, {"frequency_cm-1": 143, "symmetry": "A″", "area_percent_of_strongest": "<1", "kinetic_energy_and_motion": "Se 84%, Al 16%"}, {"frequency_cm-1": 147, "symmetry": "A″", "area_percent_of_strongest": "<1", "kinetic_energy_and_motion": "Se 85%"}, {"frequency_cm-1": 155, "symmetry": "A′", "area_percent_of_strongest": 2, "kinetic_energy_and_motion": "Se 87%"}, {"frequency_cm-1": 183, "symmetry": "A″", "area_percent_of_strongest": "<1", "kinetic_energy_and_motion": "Se 97%"}, {"frequency_cm-1": 191, "symmetry": "A′", "area_percent_of_strongest": 100, "kinetic_energy_and_motion": "Se 97%"}, {"frequency_cm-1": 197, "symmetry": "A″", "area_percent_of_strongest": "<1", "kinetic_energy_and_motion": "Se 99%"}, {"frequency_cm-1": 201, "symmetry": "A″", "area_percent_of_strongest": "<1", "kinetic_energy_and_motion": "Se 97%"}, {"frequency_cm-1": 205, "symmetry": "A″", "area_percent_of_strongest": "<1", "kinetic_energy_and_motion": "Se 98%"}, {"frequency_cm-1": 205, "symmetry": "A′", "area_percent_of_strongest": 1, "kinetic_energy_and_motion": "Se 99%"}, {"frequency_cm-1": 207, "symmetry": "A′", "area_percent_of_strongest": 6, "kinetic_energy_and_motion": "Se 98%"}, {"frequency_cm-1": 216, "symmetry": "A′", "area_percent_of_strongest": 3, "kinetic_energy_and_motion": "Se 99%"}, {"frequency_cm-1": 285, "symmetry": "A′", "area_percent_of_strongest": 1, "kinetic_energy_and_motion": "Al 75%, Se 25%; stretches Al–Se"}, {"frequency_cm-1": 300, "symmetry": "A″", "area_percent_of_strongest": "<1", "kinetic_energy_and_motion": "Al 77%, Se 23%; stretches Al–Se"}, {"frequency_cm-1": 301, "symmetry": "A′", "area_percent_of_strongest": "<1", "kinetic_energy_and_motion": "Al 78%, Se 22%; stretches Al–Se"}, {"frequency_cm-1": 304, "symmetry": "A″", "area_percent_of_strongest": "<1", "kinetic_energy_and_motion": "Al 74%, Se 26%; stretches Al–Se"}, {"frequency_cm-1": 305, "symmetry": "A′", "area_percent_of_strongest": "<1", "kinetic_energy_and_motion": "Al 75%, Se 25%; stretches Al–Se"}, {"frequency_cm-1": 316, "symmetry": "A″", "area_percent_of_strongest": "<1", "kinetic_energy_and_motion": "Al 79%, Se 21%; stretches Al–Se"}, {"frequency_cm-1": 343, "symmetry": "A′", "area_percent_of_strongest": "<1", "kinetic_energy_and_motion": "Al 76%, Se 24%; stretches Al–Se"}, {"frequency_cm-1": 344, "symmetry": "A″", "area_percent_of_strongest": "<1", "kinetic_energy_and_motion": "Al 83%, Se 17%; stretches Al–Se"}, {"frequency_cm-1": 345, "symmetry": "A″", "area_percent_of_strongest": "<1", "kinetic_energy_and_motion": "Al 81%, Se 19%; stretches Al–Se"}, {"frequency_cm-1": 354, "symmetry": "A′", "area_percent_of_strongest": "<1", "kinetic_energy_and_motion": "Al 79%, Se 21%; stretches Al–Se"}, {"frequency_cm-1": 356, "symmetry": "A″", "area_percent_of_strongest": "<1", "kinetic_energy_and_motion": "Al 78%, Se 22%; stretches Al–Se"}, {"frequency_cm-1": 361, "symmetry": "A′", "area_percent_of_strongest": "<1", "kinetic_energy_and_motion": "Al 90%; stretches Al–Se"}, {"frequency_cm-1": 372, "symmetry": "A′", "area_percent_of_strongest": "<1", "kinetic_energy_and_motion": "Al 81%, Se 19%; stretches Al–Se"}, {"frequency_cm-1": 372, "symmetry": "A″", "area_percent_of_strongest": "<1", "kinetic_energy_and_motion": "Al 80%, Se 20%; stretches Al–Se"}, {"frequency_cm-1": 390, "symmetry": "A″", "area_percent_of_strongest": "<1", "kinetic_energy_and_motion": "Al 83%, Se 17%; stretches Al–Se"}, {"frequency_cm-1": 392, "symmetry": "A′", "area_percent_of_strongest": "<1", "kinetic_energy_and_motion": "Al 86%; stretches Al–Se"}, {"frequency_cm-1": 394, "symmetry": "A′", "area_percent_of_strongest": "<1", "kinetic_energy_and_motion": "Al 86%; stretches Al–Se"}, {"frequency_cm-1": 399, "symmetry": "A″", "area_percent_of_strongest": "<1", "kinetic_energy_and_motion": "Al 86%; stretches Al–Se"}, {"frequency_cm-1": 404, "symmetry": "A″", "area_percent_of_strongest": "<1", "kinetic_energy_and_motion": "Al 86%; stretches Al–Se"}, {"frequency_cm-1": 406, "symmetry": "A′", "area_percent_of_strongest": "<1", "kinetic_energy_and_motion": "Al 85%, Se 15%; stretches Al–Se"}, {"frequency_cm-1": 408, "symmetry": "A″", "area_percent_of_strongest": "<1", "kinetic_energy_and_motion": "Al 86%; stretches Al–Se"}, {"frequency_cm-1": 420, "symmetry": "A′", "area_percent_of_strongest": "<1", "kinetic_energy_and_motion": "Al 86%; stretches Al–Se"}, {"frequency_cm-1": 423, "symmetry": "A′", "area_percent_of_strongest": "<1", "kinetic_energy_and_motion": "Al 87%; stretches Al–Se"}, {"frequency_cm-1": 437, "symmetry": "A″", "area_percent_of_strongest": "<1", "kinetic_energy_and_motion": "Al 84%, Se 16%; stretches Al–Se"}], "optical_modes_by_where_symmetry_allows_them": {"Raman and infrared": "34A′ + 35A″"}, "mean_electronic_permittivity": 5.33}, "ground_state": {"method": "r²SCAN+rVV10", "program": "dft", "energy_above_hull_meV_per_atom": 14, "magnetic_order": "none"}, "notes_on_the_results": {"notes": ["Its lines under 50 cm⁻¹ aren't counted among the strongest, in the shares or in the efficiencies. They lie close to the laser's own line, and their areas go nearly as the inverse square of an unsure frequency. As calculated, and in percent of the strongest line above 50 cm⁻¹, those areas are 5 at 17, 13 at 25, 9 at 39, 1 at 42, 3 at 46, 2 at 47 and 3 at 49 cm⁻¹.", "In the vibration at 191 cm⁻¹, with the largest move of an atom taken as 0.1 Å, the first-order changes of length include +0.01 to +0.09 Å for Al–Se (2.34 to 2.47 Å long, and changing most at 2.47) and −0.07 to +0.01 Å for Ba–Se (3.42 to 4.03 Å long, and changing most at 3.88).", "For the three strongest lines above 50 cm⁻¹, the sites with at least 15% of the kinetic energy are: Se5 (20%), Se7 (19%), Se3 (19%) and Se2 (17%) in the A′ line at 191 cm⁻¹; Se6 (42%) in the A′ line at 134 cm⁻¹; Se1 (24%), Se5 (21%) and Se4 (16%) in the A′ line at 108 cm⁻¹. An element's sites are numbered in the structure's order.", "With a least direct gap of only 2.89 eV in r²SCAN+rVV10, the Raman strengths are rough, and in our test a gap of 1.2 eV gave ZnO the wrong strongest line. They grow fast as a gap narrows, so any error in the gap shows in them, and a laser of 2.33 eV that is near the real gap, or above it, gives other strengths, by resonance.", "The lowest frequency is too near zero to tell whether the crystal would distort, since for such a vibration a real one under 20 cm⁻¹ can't be told from an imaginary one."]}, "run_times": {"this_property": ["r²SCAN+rVV10 finite-difference Γ-point phonons with their ground state (24 atoms, 24 k-points): 13 min on 16 vCPUs (AMD EPYC).", "r²SCAN DFPT permittivity and Born charges with their ground state (24 atoms, 24 k-points, further k-points of its own for the field's response): 69 s on 16 vCPUs (AMD EPYC).", "r²SCAN DFPT Raman tensors and χ⁽²⁾ with their ground state (24 atoms, 24 k-points, further k-points of its own for the field's response): 13 min on 16 vCPUs (AMD EPYC).", "Together these used 7.2 vCPU-hours."]}}